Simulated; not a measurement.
{"formula": "RbTlBr2", "space_group": "P4/mmm", "property": "band gap under pressure", "method": {"name": "r²SCAN+rVV10, from cells of slightly less and more volume with the shape and atoms relaxed, at 0 K", "program": "dft", "known_error": "In our tests of r²SCAN on nine mostly stiff crystals without moments, the gap's dE/d ln V was on average 1.0 eV from the measured one and its dE/dP 7 meV per GPa, though a soft crystal's error per GPa can be many times that."}, "notes": ["The slopes leave out spin–orbit coupling, which can change them.", "The remaining notes are on the crystal's structure and ground state.", "Without spin–orbit coupling, the gap in r²SCAN+rVV10 of a halide of Tl or Pb is typically about 10% too narrow.", "With spin–orbit coupling a gap in r²SCAN+rVV10 is usually too narrow, so it needn't be nearer the real one than the gap without."], "structure": {"cell": {"a": 5.658, "c": 4.007}, "sites": [["Rb", "1a", 0, 0, 0], ["Tl", "1c", 0.5, 0.5, 0], ["Br", "2e", 0, 0.5, 0.5]], "relaxed_in": "r²SCAN+rVV10", "starting_structure": "a calculated one from the Alexandria database"}, "values": {"gap_slope_with_pressure_meV_per_GPa": -132, "gap_slope_with_log_volume_eV": 3.13, "least_direct_gap_slope_with_log_volume_eV": 2.33, "hydrostatic_bulk_modulus_GPa": 23.7}, "ground_state": {"method": "r²SCAN+rVV10", "program": "dft", "energy_above_hull_meV_per_atom": 1, "band_gap_eV": 2.38, "band_gap_with_spin_orbit_eV": 2.01, "magnetic_order": "none"}, "notes_on_the_results": {"notes": ["With 2% less and more volume (steps of 0.02 in ln V), and the shape and atoms relaxed, the pressure changes by +0.50 and −0.45 GPa, which is a bulk modulus of 23.7 GPa. Each 1% of volume changes a by 0.34% and c by 0.33%.", "The r²SCAN+rVV10 gap changes by −64 meV when squeezed and by +61 meV when stretched, so dE/d ln V is 3.13 eV and dE/dP is −132.0 meV per GPa.", "The least direct gap changes by −48 meV when squeezed and by +45 meV when stretched, so its dE/d ln V is 2.33 eV and its dE/dP is −98.3 meV per GPa."]}, "run_times": {"this_property": ["r²SCAN+rVV10 relaxation in a fixed cell, 5 runs (4 atoms, 300 k-points, 1 step): 12 to 14 s each on 4 vCPUs (Intel Xeon), summing to 65 s.", "r²SCAN+rVV10 single point with band energies, 3 runs (4 atoms, 72 k-points): from 9 s (bands at 39 k-points) to 10 s (bands at 59 k-points) on 4 vCPUs (Intel Xeon), summing to 29 s.", "Together these used 6.3 vCPU-minutes."]}}